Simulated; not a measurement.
{"formula": "Ba5Sr2Au4", "space_group": "C2/m", "property": "Bader charges", "method": {"name": "r²SCAN, with Bader's analysis of the density", "program": "our DFT code", "known_error": "In our tests on over 100 crystals, our DFT code's and VASP's mean charges of an element differed by 0.01 e in the median, and by about 0.3 e at most, in perchlorates, where our DFT code's match a calculation with all the electrons."}, "notes": ["Sites are numbered by element in the order of the structure's list, and are given only where an element's atoms differ by 0.05 e or more.", "A Bader charge is not an oxidation state: in a salt it's usually smaller, and in an alloy it also counts how the atoms share the space.", "Our own script averages the atoms' charges, and gives any maximum of the density on a bond between two like atoms of a non-metal or metalloid to those atoms.", "Electrons between the atoms, as in an electride, count as an atom's unless the density has a maximum there.", "The values leave out spin–orbit coupling."], "caution": "The crystal's structure or ground state is in some doubt; see the notes after the results.", "values": {"mean_charges_e": {"Ba": 0.97, "Sr": 1.19, "Au": -1.81}, "charges_of_unlike_sites_e": {"Ba1": 0.76, "Ba2": 1.1, "Ba3": 0.95, "Au1": -1.77, "Au2": -1.84}, "mean_basin_volumes_Å3": {"Ba": 36.5, "Sr": 26.2, "Au": 50.4}}, "structure": {"cell": {"a": 19.601, "b": 4.675, "c": 11.624, "beta": 124.88}, "sites": [["Ba", "2a", 0, 0, 0], ["Ba", "4i", 0.2516, 0, 0.1627], ["Ba", "4i", 0.3527, 0, 0.627], ["Sr", "4i", 0.0418, 0, 0.6931], ["Au", "4i", 0.1577, 0, 0.5792], ["Au", "4i", 0.4045, 0, 0.0829]], "relaxed_in": "r²SCAN", "starting_structure": "a calculated one from the Alexandria database"}, "ground_state": {"method": "r²SCAN", "program": "our DFT code", "energy_above_hull_meV_per_atom": 28, "magnetic_order": "ferromagnetic", "kind_of_order_is_decided_in_this_method": false}, "notes_on_the_results": {"notes": ["The remaining notes are on the crystal's structure and ground state.", "The magnetic order is undecided, since no order with opposed spins was tried. DFT often gives a metal weak moments that the real one lacks, so this one's may not be real."]}, "run_times": {"this_property": ["Our DFT code, r²SCAN single point with Bader charges (11 atoms, 225 k-points, spin-polarised): 83 s on 16 vCPUs (AMD EPYC)."]}}